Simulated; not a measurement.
{"formula": "C7H4OBr2", "space_group": "P2_1/m", "property": "Bader charges", "method": {"name": "r²SCAN+rVV10, with Bader's analysis of the density", "program": "our DFT code", "known_error": "In our tests on over 100 crystals, our DFT code's and VASP's mean charges of an element differed by 0.01 e in the median, and by about 0.3 e at most, in perchlorates, where our DFT code's match a calculation with all the electrons."}, "notes": ["Sites are numbered by element in the order of the structure's list, and are given only where an element's atoms differ by 0.05 e or more.", "A Bader charge is not an oxidation state: in a salt it's usually smaller, and in an alloy it also counts how the atoms share the space.", "Our own script averages the atoms' charges, and gives any maximum of the density on a bond between two like atoms of a non-metal or metalloid to those atoms."], "caution": "The crystal's structure or ground state is in some doubt; see the notes after the results.", "structure": {"cell": {"a": 3.971, "b": 14.714, "c": 6, "beta": 94.76}, "sites": [["C", "2e", 0.1248, 0.25, 0.2063], ["C", "4f", 0.2404, 0.1646, 0.1139], ["C", "4f", 0.4028, 0.1448, 0.928], ["C", "4f", 0.474, 0.7035, 0.2318], ["H", "4f", 0.3584, 0.671, 0.3687], ["H", "4f", 0.4435, 0.0731, 0.8976], ["O", "2e", 0.9406, 0.25, 0.3616], ["Br", "4f", 0.1247, 0.0626, 0.287]], "relaxed_in": "r²SCAN+rVV10", "starting_structure": "a measured one from the Crystallography Open Database"}, "values": {"mean_charges_e": {"C": 0.13, "H": 0.1, "O": -1.19, "Br": -0.06}, "charges_of_unlike_sites_e": {"C1": 1.07, "C2": -0.12, "C3": 0.03, "C4": 0.01}, "mean_basin_volumes_Å3": {"C": 10.0, "H": 5.8, "O": 16.0, "Br": 32.9}}, "ground_state": {"method": "r²SCAN+rVV10", "program": "our DFT code", "energy_above_hull_meV_per_atom": 331, "magnetic_order": "none"}, "notes_on_the_results": {"notes": ["The remaining notes are on the crystal's structure and ground state.", "In our tests on crystals of molecules, so narrow a gap in r²SCAN+rVV10 was typically 25 to 40% narrower than HSE06's, which may itself be too narrow."]}, "run_times": {"this_property": ["Our DFT code, r²SCAN+rVV10 single point with Bader charges (28 atoms, 120 k-points): 16 s on 16 vCPUs (AMD EPYC)."]}}